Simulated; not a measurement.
{"formula": "ZrMo2O8", "space_group": "Pmn2_1", "property": "vacancy", "of": {"defect": "Mo vacancy", "site": ["Mo", "2a", 0, 0.5459, 0.676], "charge": 0}, "method": {"name": "r²SCAN supercell, relaxed in a fixed cell", "program": "dft", "known_error": "In 25 pure metals the vacancy's energy was 0.3 eV from the measured one on average and up to 1.1 eV off, and five vacancies other than O's in compounds with a gap were 0.2 to 1.1 eV too low; no alloy or metallic compound was checked, and of magnetic compounds only two oxides, whose O vacancies were 0.3 and 0.9 eV too high."}, "notes": ["Those differ slightly, which adds to the error of any difference between the runs, and can by itself fail a check.", "It is in a supercell of 88 atoms that repeats every 11.8 Å.", "In the compound the chemical potential of Mo is at most its element's, and wherever it is lower, the vacancy costs less by as much.", "Only the neutral defect was calculated, though in a crystal with a gap a charged one may cost less.", "An element's sites are numbered in the order in which the structure lists them.", "The remaining notes are on the crystal's structure and ground state.", "A real form can lie above another if it is made at high pressure or temperature. DFT can also misrank two forms, as r²SCAN puts rutile above anatase, and hcp Co above bcc.", "In a wide-gap oxide of Ti, V, Nb, Ta, Mo or W, the gap in r²SCAN is typically 0 to 15% below the measured edge of absorption, by our tests."], "caution": "The crystal's structure or ground state is in some doubt; see the notes after the results.", "values": {"formation_energy_with_its_atom_put_in_its_element_eV": 12.11, "element_as": "bcc Mo (space group Im-3m)", "change_of_net_moment_muB": 0.0}, "structure": {"cell": {"a": 5.908, "b": 7.342, "c": 9.194}, "sites": [["Zr", "2a", 0, 0.2389, 0], ["Mo", "2a", 0, 0.078, 0.4012], ["Mo", "2a", 0, 0.5459, 0.676], ["O", "2a", 0, 0.1268, 0.2119], ["O", "2a", 0, 0.2756, 0.4991], ["O", "2a", 0, 0.3494, 0.7951], ["O", "2a", 0, 0.7238, 0.7929], ["O", "4b", 0.2433, 0.9453, 0.447], ["O", "4b", 0.2455, 0.4196, 0.0725]], "relaxed_in": "r²SCAN", "starting_structure": "a calculated one from the Materials Project"}, "ground_state": {"method": "r²SCAN", "program": "dft", "energy_above_hull_meV_per_atom": 8, "magnetic_order": "none"}, "notes_on_the_results": {"notes": ["Of the sites that DFT relaxed, the cheapest is Mo2. With no atom moved, it would take 23.01 eV in a run without spin, and perhaps far less with spin.", "Relaxing moves the nearest atoms: 4 O by 0.11 to 1.04 Å inwards. That counts only the distance from the site, and the whole move is up to 2.66 Å. The distances that shorten by 0.4 Å or more, to under 3.6 Å, are 2 O–O from 2.74 to 1.39 Å, 1 O–O from 3.01 to 1.44 Å, 1 O–Zr from 4.70 to 3.04 Å, 1 O–Zr from 4.04 to 3.22 Å, 1 Mo–O from 5.94 to 3.42 Å, 1 O–O from 3.05 to 2.27 Å and 6 more, which may include new bonds.", "The crystal's gap in r²SCAN is 3.62 eV, and the vacancy leaves 4.0 electrons in it, about 1.2 eV above the valence band. Further filled levels lie up to about 0.2 eV above the valence band.", "A learned potential (PET-OMat) gave DFT its first guess. It also pushed the atoms around this vacancy to look for other minima, and the lowest that it reached in that way led DFT to the form that counts. Such a search can miss a still lower one. Six further starting structures for DFT, on one of the sites, had a new bond or two between the vacancy's anions. Those gave no clearly lower form. Also relaxed: Mo2 from a starting structure with bonded anions, 0.13 eV higher (its largest move is O's 1.17 Å, its shortest new contact is O–O at 1.20 Å and its highest filled level lies about 1.4 eV above the valence band); Mo2 from a starting structure with bonded anions, 0.53 eV higher (its largest move is O's 1.84 Å, its shortest new contact is O–O at 1.33 Å and its highest filled level lies about 1.0 eV above the valence band); Mo2 from its first guess, 0.85 eV higher (its largest move is O's 2.11 Å, its shortest new contact is O–O at 1.29 Å and its highest filled level lies about 0.9 eV above the valence band); Mo2 from a starting structure with bonded anions, 1.28 eV higher. A further site was relaxed only with that potential, which puts Mo1 higher, though it can misrank them.", "The remaining notes are on the crystal's structure and ground state.", "The crystal lies 8 meV per atom above another structure of this formula, a measured one (COD 1540280) in space group C2/c."]}, "run_times": {"this_property": ["The learned potential PET-OMat, relaxations of a supercell with a vacancy (87 atoms, 2 defect positions): 5.3 min on 16 vCPUs (AMD EPYC).", "r²SCAN relaxation in a fixed cell, 15 runs (4 k-points): from 38 s (88 atoms, 7 steps) to 5.8 min (87 atoms, spin-polarised, 22 steps) on 16 vCPUs (AMD EPYC), summing to 30 min.", "r²SCAN single point, 21 runs (87 atoms): from 21 s (4 k-points) to 87 s (16 k-points, spin-polarised) on 16 vCPUs (AMD EPYC), summing to 14 min.", "r²SCAN single point, 2 runs (22 atoms): 13 s (16 k-points) and 29 s (64 k-points) on 4 vCPUs (AMD EPYC).", "r²SCAN single point, 2 runs (87 atoms, 4 k-points, spin-polarised): 78 s to 1.7 min each on 16 vCPUs (AMD EPYC).", "Together these used 14 vCPU-hours.", "Its runs, timed or not, include those on the perfect crystal, but not any shared ones behind its element's energy."]}}